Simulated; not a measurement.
{"formula": "CrVO3", "space_group": "P1", "property": "refractive index and optical absorption", "method": {"name": "r²SCAN+U by independent particles, moved to HSE06's gap, without excitons, local fields, phonons or spin–orbit coupling", "program": "dft", "known_error": "We have no test on magnets, and in our tests on 54 other crystals with direct gaps over 1.2 eV, it missed the refractive index measured below the gap by 3% on average."}, "notes": ["The onsets share the error of HSE06's gap. In our tests on 44 magnetic insulators of 3d metals, HSE06 missed the measured gap, mostly an edge of absorption, by 0.7 eV on average, and was usually too wide.", "The remaining notes are on the crystal's structure and ground state.", "In our tests on oxides, the gap in r²SCAN with a U missed measured ones by 0.5 eV on average, and was about as often too wide as too narrow.", "r²SCAN+U can choose the wrong magnetic order, or give one to a crystal that really has none."], "caution": "Some of these results are doubtful; see the notes after them.", "values": {"refractive_index_at_long_wavelengths": 2.33, "electronic_permittivity": 5.42, "refractive_index_at_589_nm": 2.46, "refractive_index_at_589_nm_by_polarisation": {"nearly perpendicular to the ac plane": 2.41, "at 15° from a": 2.48, "at 15° from c": 2.49}, "birefringence_at_long_wavelengths": 0.041, "birefringence_at_589_nm": 0.082, "abbe_number": null, "onset_of_direct_absorption_at_1_per_μm_eV": 2.67, "onset_above_band_gap_eV": 0.0, "onset_of_direct_absorption_at_10_per_μm_eV": 3.24, "direct_absorption_at_589_nm_per_μm": 0, "efficiency_of_an_ideal_solar_cell_0.5_μm_thick_by_direct_absorption_percent": 9.3}, "structure": {"cell": {"a": 4.992, "b": 5.429, "c": 8.644, "alpha": 105.4, "beta": 90.03, "gamma": 117.37}, "sites": [["Cr", "1a", 0, 0, 0], ["Cr", "1a", 0.0398, 0.0834, 0.3488], ["Cr", "1a", 0.2496, 0.5006, 0.749], ["Cr", "1a", 0.4982, 0.001, 0.5012], ["V", "1a", 0.2964, 0.5931, 0.0989], ["V", "1a", 0.5461, 0.0936, 0.8485], ["V", "1a", 0.7441, 0.4913, 0.2511], ["V", "1a", 0.7931, 0.5924, 0.5994], ["O", "1a", 0.2004, 0.7946, 0.3009], ["O", "1a", 0.2387, 0.7911, 0.9504], ["O", "1a", 0.2486, 0.7935, 0.646], ["O", "1a", 0.2968, 0.2874, 0.2022], ["O", "1a", 0.294, 0.2914, 0.8942], ["O", "1a", 0.3339, 0.2883, 0.5488], ["O", "1a", 0.7022, 0.7882, 0.8007], ["O", "1a", 0.7423, 0.7961, 0.4535], ["O", "1a", 0.7436, 0.7937, 0.1457], ["O", "1a", 0.7968, 0.2893, 0.3964], ["O", "1a", 0.8019, 0.294, 0.7007], ["O", "1a", 0.8389, 0.289, 0.0499]], "relaxed_in": "r²SCAN+U (U = 1 eV on Cr and 1 eV on V)", "starting_structure": "a calculated one from the Materials Project"}, "ground_state": {"method": "r²SCAN+U", "program": "dft", "energy_above_hull_meV_per_atom": 5, "magnetic_order": "antiferromagnetic"}, "notes_on_the_results": {"notes": ["Every transition is moved up by 1.52 eV, which makes the least direct gap 2.67 eV, as in HSE06. That is also its band gap.", "The transition across r²SCAN+U's least direct gap is weak: its Kane energy 2|p|²/m is 0.05 eV, as a mean over polarisations. No transition at that point up to 3.0 eV higher has a mean Kane energy of 1 eV.", "Some polarisation reaches 1 per μm at 2.67 eV, and at 2.94 eV all of them do, a spread of 0.27 eV. The first polarisation lies at 11° from a and the last nearly perpendicular to the ac plane, 88° apart.", "Up to 10 eV, the mean ε₂, smoothed by 0.1 eV, has peaks of 1.9 at 3.5 eV, 3.9 at 4.4 eV and 6.6 at 7.7 eV.", "The mean index rises by 0.1758 from 656 to 486 nm, for an Abbe number of 8.3, which doesn't count, since the crystal absorbs at or near those wavelengths.", "Sunlight (AM1.5G) offers 4.3 mA/cm² above the band gap of 2.67 eV, of which a film 500 nm thick on a mirror, with no reflection at its front, absorbs 4.3. With only the radiative loss of a perfect absorber with that gap, a film's efficiency would be 9.3%. That is as uncertain as the absorption near the edge.", "The shift exceeds the gap that it corrects, so the strength of the absorption near the edge is uncertain. Where that absorption is strong, the index is uncertain too, even at long wavelengths. In a magnet one shift for all transitions is crude, and those within an ion's own shell, which colour many such crystals, are missing."]}, "run_times": {"this_property": ["HSE06 single point with band energies (40 atoms, 24 k-points, bands at 4 k-points, spin-polarised): 1.8 min on 32 vCPUs (AMD EPYC).", "r²SCAN+U single point with independent-particle optics (40 atoms, 112 k-points, 56-point k-mesh for the optics, 357 bands, k·p interpolation between the k-points, spin-polarised): 5.0 min on 16 vCPUs (AMD EPYC).", "r²SCAN+U single point with independent-particle optics (40 atoms, 112 k-points, 1 k-point for the optics, 128 empty bands, spin-polarised): 4.7 min on 16 vCPUs (AMD EPYC).", "Together these used 3.5 vCPU-hours."]}}